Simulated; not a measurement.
{"formula": "LiP5", "space_group": "Pna2_1", "property": "electronic permittivity and Born charges", "method": {"name": "HSE06 perturbation theory, with the ions held, on the structure from r²SCAN", "program": "dft", "known_error": "In our tests of HSE06 on 19 crystals without moments, the electronic permittivity was typically 2% from the measured one, and at worst 35% too low."}, "notes": ["The indices and the reflectance, at normal incidence, hold well below the gap and above the vibrations, and the polarisability is by Clausius and Mossotti's relation. A single permittivity is a mean over directions, and the single index and the reflectance follow from the mean electronic permittivity. The principal indices are listed lowest first, and the birefringence is their spread.", "Tensors have x along a and y in the plane of a and b, and a Born tensor is that of the atom at its site's listed position, with a row for each direction of the field. An element's sites are numbered in the structure's order.", "The structure's stability wasn't tested in HSE06.", "The remaining notes are on the crystal's structure and ground state.", "The gap in r²SCAN is typically 20 to 30% too narrow, by our tests."], "caution": "Some of these results are doubtful; see the notes after them.", "structure": {"cell": {"a": 10.52, "b": 6.689, "c": 6.588}, "sites": [["Li", "4a", 0.0781, 0.0373, 0], ["P", "4a", 0.0854, 0.5836, 0.3738], ["P", "4a", 0.0927, 0.5953, 0.858], ["P", "4a", 0.1304, 0.1105, 0.6306], ["P", "4a", 0.1915, 0.4459, 0.1154], ["P", "4a", 0.1919, 0.4214, 0.6154]], "relaxed_in": "r²SCAN", "starting_structure": "a measured one from the Crystallography Open Database"}, "values": {"electronic_permittivity": 8.86, "refractive_index": 2.98, "principal_refractive_indices": [2.846, 3.015, 3.064], "birefringence": 0.218, "reflectance_below_the_gap": 0.247, "electronic_polarisability_Å3_per_formula_unit": 20.0, "electronic_permittivity_tensor": [[9.09, 0, 0], [0, 8.1, 0], [0, 0, 9.39]], "born_charges_e": [{"site": "Li", "mean": 1.29, "tensor": [[1.41, 0.09, -0.12], [0.11, 1.49, -0.1], [0.05, -0.01, 0.98]]}, {"site": "P1", "mean": -0.31, "tensor": [[-0.09, 0.38, 0], [0.02, -0.51, 0], [0.03, -0.23, -0.34]]}, {"site": "P2", "mean": -0.26, "tensor": [[-0.13, 0.31, -0.03], [-0.04, -0.43, -0.11], [-0.02, 0.2, -0.21]]}, {"site": "P3", "mean": -1.15, "tensor": [[-1.14, 0.35, -0.05], [-0.01, -1.24, -0.01], [-0.14, 0.05, -1.06]]}, {"site": "P4", "mean": 0.17, "tensor": [[0.36, -0.17, -0.02], [0.41, -0.09, 0], [-0.14, -0.04, 0.23]]}, {"site": "P5", "mean": 0.26, "tensor": [[-0.41, -0.51, 0.12], [0.01, 0.78, 0.02], [0.04, -0.06, 0.4]]}]}, "ground_state": {"method": "r²SCAN", "program": "dft", "energy_above_hull_meV_per_atom": 13, "magnetic_order": "none"}, "notes_on_the_results": {"notes": ["Those differ slightly, which adds to the error of any difference between the runs, and can by itself fail a check.", "The field's first k-mesh was too coarse, so HSE06's response is from a finer one."]}, "run_times": {"this_property": ["HSE06 single point (24 atoms, 12 k-points): 20 s on 16 vCPUs (AMD EPYC).", "HSE06 DFPT permittivity and Born charges with their ground state (24 atoms, 12 k-points): 14 min on 32 vCPUs (AMD EPYC).", "r²SCAN DFPT permittivity and Born charges with their ground state (24 atoms, 12 k-points): 51 s on 16 vCPUs (AMD EPYC).", "r²SCAN DFPT permittivity and Born charges with their ground state (24 atoms, 36 k-points, further k-points of its own for the field's response): 72 s on 16 vCPUs (AMD EPYC).", "HSE06 DFPT permittivity and Born charges with their ground state (24 atoms, 54 k-points, further k-points of its own for the field's response): 3.1 min on 32 vCPUs (AMD EPYC).", "Together these used 9.6 vCPU-hours."]}}